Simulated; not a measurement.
{"formula": "CeRhIn5", "space_group": "P4/mmm", "property": "the elastic constants, and the bulk, shear and Young's moduli", "method": {"name": "small strains, starting from the crystal as relaxed in PBEsol", "program": "our DFT code", "run_in": "PBEsol", "as_run": ["Our DFT code strained the relaxed crystal, in PBEsol."], "in_general": "The cell is strained slightly along each independent direction, its atoms are relaxed, and the elastic constants are read from the stresses, in the ground state's own method and magnetic order. The moduli are Hill's means for a dense polycrystal at 0 K. They say how a perfect crystal gives at first, and nothing of when it yields or breaks. Our DFT code, VASP or ABINIT gives the forces and stresses, and our own scripts fit the constants to them. Outside our DFT code they also relax the atoms, and they correct VASP's stress for its cutoff."}, "notes": ["Our DFT code strained the relaxed crystal, in PBEsol."], "values": {"bulk_modulus_in_GPa": 82, "shear_modulus_in_GPa": 46, "Young's_modulus_in_GPa": 117}, "structure": {"cell": {"a": 4.628, "c": 7.431}, "sites": [["Ce", "1a", 0, 0, 0], ["Rh", "1b", 0, 0, 0.5], ["In", "1c", 0.5, 0.5, 0], ["In", "4i", 0, 0.5, 0.3021]], "relaxed_in": "PBEsol", "starting_structure": "a calculated one from the Materials Project"}, "notes_on_the_results": {"notes": ["Elastic constants in GPa (atoms relaxed under strains of about 2%, x along a and y in the plane of a and b): C₁₁ = 149, C₁₂ = 39.8, C₁₃ = 55.5, C₃₃ = 138, C₄₄ = 48.5, C₆₆ = 41.7.", "A polycrystal, by Hill's mean: bulk modulus 81.9 GPa, shear modulus 46.5 GPa, Young's modulus 117 GPa, Poisson's ratio 0.26."]}, "run_times": {"this_calculation": ["Our DFT code, PBEsol relaxation in a fixed cell for the elastic constants, 6 runs (7 atoms, 2,025 k-points, spin-polarised): from 75 s (3 steps) to 4.3 min (4 steps) on 16 vCPUs, summing to 16 min."]}}